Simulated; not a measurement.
{"subject": "2H-MoS₂ with V on 12.5% of the Mo sites (2.3×10²¹ cm⁻³)", "series": ["Dopants on 12.5% of the Mo sites of 2H-MoS₂ (2.3×10²¹ cm⁻³)", "V on Mo in 2H-MoS₂"], "host": {"name": "2H-MoS₂", "space_group": "P6_3/mmc", "conventional_vectors_ang": {"a": [3.173, 0.0, 0.0], "b": [-1.587, 2.748, 0.0], "c": [0.0, 0.0, 12.436]}, "about": "Its lattice was relaxed beforehand in our DFT code, with r²SCAN+rVV10. It's the bulk layered crystal, and not a monolayer. Where the cell has several layers, only one holds a dopant.", "conduction_edge_at": "0.53 of the way from Γ to K", "valence_edge_at": "Γ"}, "cell": {"about": "One neutral dopant in a periodic cell with the undoped lattice, so the dopants form an ordered array, all of them substitutional, with no pairs, clusters or compensating defects. It doesn't show whether so much can be dissolved, or how much of it would be active in a real sample. In particular, one neutral dopant can't form a negative DX centre by taking another's electron.", "formula": "Mo7S16V", "nearest_dopants_apart_ang": 6.3, "vectors_ang": [[3.173, -5.496, 0.0], [-3.173, -5.496, 0.0], [0.0, 0.0, -12.436]]}, "structure": {"method": "r²SCAN+rVV10 in VASP 6.6.1 (our patched build), on a k-mesh of 4×4×4, shifted off Γ, with our own optimiser. PBEsol first relaxed 6 starts with no symmetry in a cell of 72 atoms: the dopant on its site, with its neighbours moved out or in, with a bond broken in either of two ways, and shaken. r²SCAN+rVV10 then relaxed the lowest few there, each with the symmetry that it nearly had, and the best once more with no symmetry and a bond stretched. The lowest, and up to three others that might be lower at this concentration, were then relaxed in this cell. A form with less symmetry is taken only if it's lower by about 0.03 eV. In r²SCAN+rVV10, a dopant whose valence differs from the replaced atom's began with a moment, and unless one is given lost it, or was lower without it. A hybrid's own relaxation, which wasn't run, might trap a carrier that this leaves free.", "site": "Mo site, beside 6 S", "point_group": "-6m2", "keeps_the_site's_symmetry": true, "dopant's_move_ang": 0.0, "bonds_ang": ["S 2.350", "S 2.350", "S 2.350", "S 2.350", "S 2.350", "S 2.350"], "the_replaced_atom's_bonds_ang": ["S 2.405", "S 2.405", "S 2.405", "S 2.405", "S 2.405", "S 2.405"], "atoms_near_the_dopant_ang": ["V 0.000 0.000 0.000", "S 0.000 1.795 1.517", "S 0.000 1.795 -1.517", "S -1.555 -0.898 1.517", "S -1.555 -0.898 -1.517", "S 1.555 -0.898 1.517", "S 1.555 -0.898 -1.517"]}, "lattice_strain": {"method": "r²SCAN+rVV10 in VASP 6.6.1 (our patched build): the doped cell's stress, less the undoped cell's and corrected for the plane waves' cutoff and the forces left on its atoms, over the host's stiffness. This is the strain that would free the cell, to first order, averaged over the dopant's orientations. It includes the free carriers' own effect. The bands below are at the undoped lattice, and the gap's further change is the undoped host's under this strain, in r²SCAN+rVV10.", "known_error": "Against measured lattices, for 17 dopants in Si, Ge, diamond, GaAs, GaSb and two oxides, the median error in the strain over the dopants' density was 0.25 Å³, or 9%, with every sign right, which passed our check. In those oxides, Nb's in SrTiO₃ was 1% too large, and Sn's in In₂O₃ 37% too small. It has no layered host.", "mean_linear_strain_percent": -0.372, "by_axis_percent": {"across c": 0.188, "along c": -1.491}, "linear_strain_over_the_dopants'_density_ang3": -1.61, "gap's_further_change_eV": -0.084}, "bands": {"method": "Each method is a self-consistent run in VASP 6.6.1 (our patched build) on the structure above, with a Gaussian smearing of 0.08 eV and no spin–orbit coupling. Our own script unfolds its orbitals by projecting them on the host's Bloch states. A doped cell's band edge is where most of the weight of the host's edge state has gone, so the dopant's own states may lie in the gap beyond it. Where the dopant splits degenerate states, an edge or valley is the mean of those that fold onto one k-point of the cell. Changes are from the same cell with no dopant, and an edge's own shift is against the mean potential at the cores of the host's atoms beyond the dopant's neighbours. A share on an atom is that of the weight within all the atoms' spheres. Carriers count as free where over half of their orbital (or 35%, if that gives a whole number of them) lies on the host's few states nearest the edge, or nearly all on its nearest dozen, and the edge itself holds some. Two filled orbitals that share one such state evenly count as one. The plane waves reach 330 eV, with the PAW files Mo_sv, S_GW and V_sv. The undoped host's Fermi surface for that many carriers comes from fine k-meshes of its primitive cell, in the same method, at 0 K, and gives the rigid bands' values. The unfolded band's shift and slope at 4 pairs of k-points then give the values with the dopant, and those with the same carriers in a uniform background in its place. Those points lie away from the array's Bragg planes, on HSE06's surface for the nearest of 0.5, 1, 2 or 3 carriers in the cell. An ordered array also slows an orbital just by mixing in the host's states that it folds nearby, as a random alloy wouldn't. So the slope is divided by that which the same mixture of up to 14 of the nearest would have in the rigid bands. The Fermi level and the edges keep the array's repulsion between those states, except among nearly level ones, whose mean is taken. The optical mass is ne²/ε₀ωp², with ωp unscreened, so a measured plasma edge lies lower by about √ε∞. It has no enhancement by phonons. None of these functionals has the carriers' dynamical screening, which narrows a real doped crystal's gap, and only the hybrid has part of their exchange. Levels are from the doped cell's valence edge, and their ranges are over the k-points that were run. The dopant's own are the states with over a quarter of their weight on it, within the energies that were looked at.", "known_error": "The masses missed our check against measured plasma energies: for 10 pairs of host and dopant, HSE06's median error was 32%, and the meta-GGAs' 19 to 34%. In HSE06, Mo in In₂O₃ got no mass, and counts as a miss. P in Ge was within 1%, Sn in In₂O₃ about 10% too light, C in GaAs 45% too heavy, and Nb in SrTiO₃ 65% too light. Two labs' masses for Al in ZnO themselves differ by a factor of 1.8. The rise of the absorption edge, or of the Fermi level over the valence edge, missed our check: for 10 donors in oxides and GaN, HSE06's was always above the measured one, by a median of 0.24 eV, or 82%, and the meta-GGAs' by 0.23 to 0.29 eV. It had the right order in 39 of the 41 pairs of one lab's samples that differ by over 0.05 eV. The gap's narrowing by carriers missed our check: for Si in β-Ga₂O₃ and Zn in GaAs, HSE06 gave only about 12% of that inferred from measurements, and the meta-GGAs about 5%. In our tests on F in ZnO and Al in Si, a cutoff of 620 eV with finer grids moved the meta-GGAs' change of gap, Fermi level and mass by at most 1%. For Al in 54 atoms of Si, a finer k-mesh moved HSE06's by 3%, 1% and under 1%. The array's shape matters. For 147 dopants in two shapes of cell, scaled to one concentration, r²SCAN's change of gap differed by a median of 0.012 eV (28% of it), and for one in ten by over 0.04 eV, or more than its own size. Between two shapes of cell, for 120 donors and acceptors in r²SCAN, the dopant's effect on the Fermi level differed by a median of 0.006 eV (2% of its depth), and for one in ten by over 0.04 eV (9%). Its effect on the mass differed by under 4% of the mass for nine in ten. ", "HSE06, a screened hybrid": {"k_mesh": "3×3×3, through Γ", "spin": "It was run without spin.", "outcome": "Each dopant gives 1 free hole to the host's valence band, or 2.3×10²¹ cm⁻³.", "undoped_gap_eV": 1.489, "gap_change_eV": -0.243, "conduction_edge": {"shift_eV": 0.122, "weight_kept_percent": 97, "on_the_dopant_percent": 7.6, "split_between": [{"shift_eV": 0.104, "weight_percent": 74}, {"shift_eV": 0.18, "weight_percent": 23}]}, "valence_edge": {"shift_eV": 0.365, "weight_kept_percent": 90, "on_the_dopant_percent": 21.0, "split_between": [{"shift_eV": -0.808, "weight_percent": 10}, {"shift_eV": 0.365, "weight_percent": 90}]}, "next_valleys": [{"band": "conduction", "at": "K", "from_the_edge_when_undoped_eV": 0.002, "change_eV": -0.08}], "free_holes": {"with_the_dopant": {"optical_mass_in_electron_masses": 0.857, "unscreened_plasma_energy_eV": 1.93}, "undoped_in_a_uniform_background": {"gap_change_eV": -0.072, "fermi_level_below_the_valence_edge_eV": 0.745, "optical_mass_in_electron_masses": 0.859, "unscreened_plasma_energy_eV": 1.92}, "undoped_with_rigid_bands": {"fermi_level_below_the_valence_edge_eV": 0.717, "optical_mass_in_electron_masses": 0.877, "optical_mass_by_axis": {"across c": 0.785, "along c": 1.15}, "unscreened_plasma_energy_eV": 1.9, "states_at_the_fermi_level_per_eV_cm3": 9.9e+21}}, "band_at_the_fermi_surface": {"slope_over_the_undoped_band's": 1.02, "at_each_pair_of_k_points": [1.04, 1.02, 1.01], "with_only_the_seven_nearest_put_down_to_the_array": 1.02, "with_the_array's_own_slowing": 0.76, "weight_kept_percent": 77, "on_the_dopant_percent": 5.2, "mostly_in_its_shell": "d", "on_the_replaced_atom_when_undoped_percent": 7.7}, "dopant's_own_levels": [{"shell": "d", "lies": "in the conduction band", "mean_eV": 2.05, "range_eV": [1.82, 2.56], "filled_percent": 0, "on_the_dopant_percent": 37}], "energies_looked_at_eV": [-1.8, 2.6], "notes": ["At some of the sampled k-points the unfolded band isn't well defined, and the values rest on the others.", "It's given no Fermi level with the dopant, since in such layered cells the sampled k-points often disagree with the cell's own k-mesh. Its mass rests on the same points, and so is uncertain."]}, "r²SCAN, a meta-GGA": {"k_mesh": "6×6×6, shifted off Γ", "spin": "It was run without spin.", "outcome": "Each dopant gives 1 free hole to the host's valence band, or 2.3×10²¹ cm⁻³.", "undoped_gap_eV": 1.03, "gap_change_eV": -0.14, "conduction_edge": {"shift_eV": 0.109, "weight_kept_percent": 96, "on_the_dopant_percent": 4.7}, "valence_edge": {"shift_eV": 0.25, "weight_kept_percent": 91, "on_the_dopant_percent": 22.0, "split_between": [{"shift_eV": -0.776, "weight_percent": 8}, {"shift_eV": 0.25, "weight_percent": 91}]}, "next_valleys": [{"band": "conduction", "at": "K", "from_the_edge_when_undoped_eV": 0.064, "change_eV": -0.069}], "free_holes": {"with_the_dopant": {"optical_mass_in_electron_masses": 0.962, "unscreened_plasma_energy_eV": 1.82}, "undoped_in_a_uniform_background": {"gap_change_eV": 0.022, "fermi_level_below_the_valence_edge_eV": 0.7, "optical_mass_in_electron_masses": 0.975, "unscreened_plasma_energy_eV": 1.81}, "undoped_with_rigid_bands": {"fermi_level_below_the_valence_edge_eV": 0.709, "optical_mass_in_electron_masses": 0.96, "optical_mass_by_axis": {"across c": 0.884, "along c": 1.16}, "unscreened_plasma_energy_eV": 1.82, "states_at_the_fermi_level_per_eV_cm3": 8.5e+21}, "rigid_bands'_change_with_spin_orbit_coupling": {"fermi_level's_depth_eV": -0.013, "optical_mass_percent": 0}}, "band_at_the_fermi_surface": {"slope_over_the_undoped_band's": 1.0, "at_each_pair_of_k_points": [1.01, 1.0, 0.99], "with_only_the_seven_nearest_put_down_to_the_array": 0.99, "with_the_array's_own_slowing": 0.75, "weight_kept_percent": 78, "on_the_dopant_percent": 6.0, "mostly_in_its_shell": "d", "on_the_replaced_atom_when_undoped_percent": 7.7}, "dopant's_own_levels": [{"shell": "d", "lies": "in the valence band", "mean_eV": -0.92, "range_eV": [-1.25, -0.49], "filled_percent": 83, "on_the_dopant_percent": 29}, {"shell": "d", "lies": "in the conduction band", "mean_eV": 1.64, "range_eV": [0.99, 2.26], "filled_percent": 0, "on_the_dopant_percent": 38}], "energies_looked_at_eV": [-1.8, 2.1], "notes": ["At some of the sampled k-points the unfolded band isn't well defined, and the values rest on the others.", "It's given no Fermi level with the dopant, since the sampled k-points put it 0.82 eV into the band, but the cell's own k-mesh 0.62 eV."]}, "TASK, a meta-GGA made for band gaps": {"k_mesh": "6×6×6, shifted off Γ", "spin": "It was run without spin.", "outcome": "Each dopant gives 1 free hole to the host's valence band, or 2.3×10²¹ cm⁻³.", "undoped_gap_eV": 1.225, "gap_change_eV": -0.172, "conduction_edge": {"shift_eV": 0.101, "weight_kept_percent": 94, "on_the_dopant_percent": 12.0}, "valence_edge": {"shift_eV": 0.272, "weight_kept_percent": 90, "on_the_dopant_percent": 22.0, "split_between": [{"shift_eV": -0.755, "weight_percent": 10}, {"shift_eV": 0.272, "weight_percent": 90}]}, "next_valleys": [{"band": "conduction", "at": "K", "from_the_edge_when_undoped_eV": -0.072, "change_eV": -0.055}], "free_holes": {"with_the_dopant": {"optical_mass_in_electron_masses": 0.942, "unscreened_plasma_energy_eV": 1.84}, "undoped_in_a_uniform_background": {"gap_change_eV": 0.017, "fermi_level_below_the_valence_edge_eV": 0.735, "optical_mass_in_electron_masses": 0.943, "unscreened_plasma_energy_eV": 1.84}, "undoped_with_rigid_bands": {"fermi_level_below_the_valence_edge_eV": 0.741, "optical_mass_in_electron_masses": 0.935, "optical_mass_by_axis": {"across c": 0.852, "along c": 1.16}, "unscreened_plasma_energy_eV": 1.84, "states_at_the_fermi_level_per_eV_cm3": 8.1e+21}}, "band_at_the_fermi_surface": {"slope_over_the_undoped_band's": 0.99, "at_each_pair_of_k_points": [1.01, 1.0, 0.98], "with_only_the_seven_nearest_put_down_to_the_array": 0.98, "with_the_array's_own_slowing": 0.72, "weight_kept_percent": 75, "on_the_dopant_percent": 5.9, "mostly_in_its_shell": "d", "on_the_replaced_atom_when_undoped_percent": 8.0}, "dopant's_own_levels": [{"shell": "d", "lies": "in the valence band", "mean_eV": -0.96, "range_eV": [-1.32, -0.51], "filled_percent": 82, "on_the_dopant_percent": 29}, {"shell": "d", "lies": "in the conduction band", "mean_eV": 1.74, "range_eV": [1.04, 2.39], "filled_percent": 0, "on_the_dopant_percent": 40}], "energies_looked_at_eV": [-1.8, 2.3], "notes": ["At some of the sampled k-points the unfolded band isn't well defined, and the values rest on the others.", "It's given no Fermi level with the dopant, since the sampled k-points put it 0.88 eV into the band, but the cell's own k-mesh 0.65 eV.", "In this method the undoped conduction band has another state 0.07 eV further into the gap than the edge that is followed, and so a narrower gap than is given."]}, "LAK, a meta-GGA made for gaps and bonding": {"k_mesh": "6×6×6, shifted off Γ", "spin": "It was run without spin.", "outcome": "Each dopant gives 1 free hole to the host's valence band, or 2.3×10²¹ cm⁻³.", "undoped_gap_eV": 1.08, "gap_change_eV": -0.158, "conduction_edge": {"shift_eV": 0.11, "weight_kept_percent": 96, "on_the_dopant_percent": 4.6}, "valence_edge": {"shift_eV": 0.267, "weight_kept_percent": 91, "on_the_dopant_percent": 22.0, "split_between": [{"shift_eV": -0.759, "weight_percent": 9}, {"shift_eV": 0.267, "weight_percent": 90}]}, "next_valleys": [{"band": "conduction", "at": "K", "from_the_edge_when_undoped_eV": 0.039, "change_eV": -0.064}], "free_holes": {"with_the_dopant": {"optical_mass_in_electron_masses": 0.967, "unscreened_plasma_energy_eV": 1.81}, "undoped_in_a_uniform_background": {"gap_change_eV": 0.011, "fermi_level_below_the_valence_edge_eV": 0.716, "optical_mass_in_electron_masses": 0.976, "unscreened_plasma_energy_eV": 1.8}, "undoped_with_rigid_bands": {"fermi_level_below_the_valence_edge_eV": 0.719, "optical_mass_in_electron_masses": 0.966, "optical_mass_by_axis": {"across c": 0.898, "along c": 1.14}, "unscreened_plasma_energy_eV": 1.81, "states_at_the_fermi_level_per_eV_cm3": 8e+21}}, "band_at_the_fermi_surface": {"slope_over_the_undoped_band's": 1.0, "at_each_pair_of_k_points": [1.01, 1.0, 0.99], "with_only_the_seven_nearest_put_down_to_the_array": 0.99, "with_the_array's_own_slowing": 0.73, "weight_kept_percent": 76, "on_the_dopant_percent": 6.1, "mostly_in_its_shell": "d", "on_the_replaced_atom_when_undoped_percent": 7.9}, "dopant's_own_levels": [{"shell": "d", "lies": "in the valence band", "mean_eV": -0.92, "range_eV": [-1.28, -0.49], "filled_percent": 82, "on_the_dopant_percent": 29}, {"shell": "d", "lies": "in the conduction band", "mean_eV": 1.67, "range_eV": [1.0, 2.3], "filled_percent": 0, "on_the_dopant_percent": 39}], "energies_looked_at_eV": [-1.7, 2.2], "notes": ["At some of the sampled k-points the unfolded band isn't well defined, and the values rest on the others.", "It's given no Fermi level with the dopant, since the sampled k-points put it 0.85 eV into the band, but the cell's own k-mesh 0.63 eV."]}, "agreement": "The methods agree on the number of free carriers. At the undoped lattice the gap narrows in HSE06, r²SCAN, TASK and LAK. Against the rigid bands', the optical mass changes by no more than 8% in HSE06, r²SCAN, TASK and LAK."}, "repeat_in_a_second_code": {"method": "This case was drawn to be run in PBEsol in both VASP and Quantum ESPRESSO 7.5 (PseudoDojo's norm-conserving potentials, at 90 Ry), on the same structure and k-points. That tests the programs and potentials, and not the functional or our unfolding, since both take VASP's weights. Nor are these strains predictions, as the atoms aren't at rest in PBEsol.", "gap_change_eV": {"VASP": -0.108, "Quantum ESPRESSO": -0.108, "difference_percent": 0}, "valence_band's_slope_over_the_undoped_one's": {"VASP": 1.004, "Quantum ESPRESSO": 1.004, "difference_percent": 0}, "linear_strain_over_the_dopants'_density_ang3": {"VASP": -1.54, "Quantum ESPRESSO": -1.55, "difference_percent": -1}}, "run_times": ["PBEsol bands of the doped cell in Quantum ESPRESSO (24 atoms): 289 s on 32 vCPUs (AMD EPYC).", "PBEsol bands of the undoped cell in Quantum ESPRESSO (24 atoms): 210 s on 32 vCPUs (AMD EPYC)."]}